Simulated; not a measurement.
{"formula": "CsKFe2Cl8", "space_group": "C2/m", "property": "orbital make-up of the electronic states", "method": {"name": "r²SCAN+U+rVV10 (U = 2.5 eV on Fe), with Löwdin's projections of the states", "program": "our DFT code", "known_error": "In our tests on eleven compounds of Cr to Ni, VASP's U, which acts on other orbitals than our DFT code's, gave the d states 1 to 9 points more of the valence edge, in one made the lowest empty state another band's, and moved the d states' centre up by up to 0.4 eV and the anion's p down by up to 0.6 in the five where those were compared, while another choice of orbitals often changes a share by 10 to 60% of itself."}, "notes": ["Our DFT code projects the states on free atoms' orbitals, made orthogonal by Löwdin's method, and our own script averages over energy, so counts and shares are approximate.", "A shell's centre is the mean energy of the middle 80% of its filled states, over all its element's atoms, and its marks are the means around their 10% and 90% points. Its count includes its share of the bonds, so a formally empty shell has one too.", "Energies are from the valence-band top, and states are counted down to −12 eV, or −17 for Cs 5p, K 3p and Cl 3p. A shell may have gaps between its marks, so its centre is a mean and needn't be a level. Weight in a distant band can pull a mark far out, and the centre too.", "The U lowers the filled states of the shell that it acts on and raises the empty ones, so these figures depend on its size.", "The shares of the highest filled and the lowest empty state are means over any states that are degenerate with them. Those within 0.3 eV can differ, since a flatter band nearby can outweigh that state.", "The rest of the states lies in shells that aren't named, such as most elements' outer s, or in no orbital, as between the atoms. Most metals' empty p shells aren't projected on, so their neighbours' counts and shares take in part of that weight.", "The empty d shell of Cs isn't projected on, so the other atoms' shares take in part of that weight.", "These states are calculated without spin–orbit coupling, which would split Cs 5p.", "The remaining notes are on the crystal's structure and ground state.", "In our tests on five chlorides and bromides, the gap in r²SCAN with a U was up to 1.5 eV too narrow.", "r²SCAN+U+rVV10 can choose the wrong magnetic order, or give one to a crystal that really has none."], "caution": "The crystal's structure or ground state is in some doubt; see the notes after the results.", "values": {"filled_shells": {"Cs 5p": {"electrons_per_atom": 6.0, "centre_eV": -5.94, "lower_mark_eV": -6.1, "upper_mark_eV": -5.6}, "K 3p": {"electrons_per_atom": 6.0, "centre_eV": -11.35, "lower_mark_eV": -11.4, "upper_mark_eV": -11.3}, "Fe 3d": {"electrons_per_atom": 5.8, "centre_eV": -5.14, "lower_mark_eV": -5.9, "upper_mark_eV": -1.3}, "Cl 3p": {"electrons_per_atom": 5.6, "centre_eV": -1.31, "lower_mark_eV": -2.9, "upper_mark_eV": -0.3}}, "shares_within_0.3_eV_of_the_valence_band_top_percent": {"Cl 3p": 94, "Fe 3d": 5, "the rest": 1}, "shares_within_0.3_eV_of_the_conduction_band_bottom_percent": {"Fe 3d": 79, "Cl 3p": 19, "the rest": 3}, "shares_of_the_highest_filled_state_percent": {"Cl 3p": 93, "Fe 3d": 6, "the rest": 1}, "shares_of_the_lowest_empty_state_percent": {"Fe 3d": 87, "Cl 3p": 11, "the rest": 2}}, "structure": {"cell": {"a": 9.971, "b": 7.176, "c": 10.692, "beta": 94.24}, "sites": [["Cs", "2a", 0, 0, 0], ["K", "2c", 0, 0, 0.5], ["Fe", "4i", 0.4437, 0, 0.7351], ["Cl", "4i", 0.3192, 0, 0.556], ["Cl", "4i", 0.3395, 0, 0.9107], ["Cl", "8j", 0.0752, 0.2515, 0.7375]], "relaxed_in": "r²SCAN+U+rVV10 (U = 2.5 eV on Fe)", "starting_structure": "a calculated one from the Alexandria database"}, "ground_state": {"method": "r²SCAN+U+rVV10", "program": "our DFT code", "energy_above_hull_meV_per_atom": 36, "magnetic_order": "antiferromagnetic"}, "notes_on_the_results": {"notes": ["The highest energy at which Cs 5p holds most of the states is −5.89 eV, and the next band begins 0.05 eV above that. The highest energy at which K 3p holds most of the states is −11.29 eV, and the next band begins 5.20 eV above that.", "The remaining notes are on the crystal's structure and ground state.", "The crystal's relaxation moved far from the starting structure."]}, "run_times": {"this_property": ["Our DFT code, r²SCAN+U+rVV10 single point with density of states (24 atoms, 36 k-points, 270-point k-mesh for the density of states, spin-polarised): 2.9 min on 16 vCPUs (Intel Xeon)."]}}